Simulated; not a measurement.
{"formula": "Sr18Ni13O42", "space_group": "P1", "property": "relaxed structure and formation energy", "method": {"name": "r²SCAN+U (U = 2.4 eV on Ni)", "program": "dft", "known_error": "On oxides and halides with a U in our tests, it missed measured formation enthalpies by 0.03 eV per atom and volumes by 1% on average. Its competing phases and elements may have used any of our builds. Put on one zero, their energies agreed within 0.13 meV per atom in nine of ten, but about one magnetic run in fifty ended in another state."}, "notes": ["DFT took every step of the relaxation. No distortion of lower symmetry was looked for, except any that an order of spins or orbitals brings, so the crystal may be unstable against one.", "The hull is built from a list of measured and predicted phases of these elements, in the same method. Most of those were relaxed by a learned potential and then loosely by DFT, which in a few left the potential's cell as it was.", "The energies of the metals with a U, and of O₂, F₂ and Cl₂, each have a shift that is fitted to measured formation enthalpies.", "A label such as Sr1 counts that element's sites, in the structure's order.", "The formation energy is relative to fcc Sr (ferromagnetic in r²SCAN, unlike the real metal; the moments lower that metal by about 8 meV per Sr atom), Ni's fitted energy and O₂'s fitted energy.", "In our tests on oxides, the gap in r²SCAN with a U missed measured ones by 0.5 eV on average, and was about as often too wide as too narrow.", "r²SCAN+U can choose the wrong magnetic order, or give one to a crystal that really has none.", "With a U, an order of the d orbitals can distort a crystal far more than it really does."], "caution": "Some of these results are doubtful; see the notes after them.", "structure": {"cell": {"a": 9.461, "b": 9.463, "c": 13.138, "alpha": 68.89, "beta": 68.9, "gamma": 60.01}, "sites": [["Sr", "1a", 0, 0, 0], ["Sr", "1a", 0.0065, 0.7408, 0.8348], ["Sr", "1a", 0.0895, 0.1124, 0.6712], ["Sr", "1a", 0.1493, 0.8656, 0.5018], ["Sr", "1a", 0.2355, 0.228, 0.3287], ["Sr", "1a", 0.275, 0.947, 0.1617], ["Sr", "1a", 0.3066, 0.357, 0.0008], ["Sr", "1a", 0.3842, 0.0819, 0.8355], ["Sr", "1a", 0.4349, 0.4469, 0.6728], ["Sr", "1a", 0.5091, 0.1488, 0.5008], ["Sr", "1a", 0.5175, 0.5923, 0.3271], ["Sr", "1a", 0.5893, 0.2813, 0.1624], ["Sr", "1a", 0.643, 0.6634, 0.0009], ["Sr", "1a", 0.7248, 0.3627, 0.836], ["Sr", "1a", 0.7545, 0.7916, 0.6721], ["Sr", "1a", 0.7929, 0.5068, 0.502], ["Sr", "1a", 0.8712, 0.8739, 0.3285], ["Sr", "1a", 0.9236, 0.6343, 0.1603], ["Ni", "1a", 0.0116, 0.3676, 0.9168], ["Ni", "1a", 0.0797, 0.4373, 0.7109], ["Ni", "1a", 0.1576, 0.5117, 0.4932], ["Ni", "1a", 0.2256, 0.5822, 0.2746], ["Ni", "1a", 0.2939, 0.6522, 0.0661], ["Ni", "1a", 0.3715, 0.7282, 0.8386], ["Ni", "1a", 0.4427, 0.7988, 0.6244], ["Ni", "1a", 0.5106, 0.866, 0.4211], ["Ni", "1a", 0.5783, 0.9353, 0.2158], ["Ni", "1a", 0.728, 0.0854, 0.766], ["Ni", "1a", 0.7985, 0.1551, 0.5568], ["Ni", "1a", 0.8715, 0.2334, 0.3391], ["Ni", "1a", 0.942, 0.2998, 0.1226], ["O", "1a", 0.042, 0.5455, 0.3732], ["O", "1a", 0.0426, 0.2982, 0.2186], ["O", "1a", 0.0652, 0.2401, 0.8177], ["O", "1a", 0.0852, 0.632, 0.6166], ["O", "1a", 0.1116, 0.7683, 0.171], ["O", "1a", 0.1405, 0.1933, 0.0159], ["O", "1a", 0.1582, 0.6909, 0.9763], ["O", "1a", 0.1848, 0.4215, 0.818], ["O", "1a", 0.19, 0.7053, 0.3723], ["O", "1a", 0.2556, 0.4701, 0.1709], ["O", "1a", 0.2572, 0.7692, 0.7156], ["O", "1a", 0.2723, 0.3328, 0.614], ["O", "1a", 0.3299, 0.9924, 0.5186], ["O", "1a", 0.3334, 0.8381, 0.9751], ["O", "1a", 0.3512, 0.396, 0.3699], ["O", "1a", 0.3808, 0.9089, 0.3268], ["O", "1a", 0.41, 0.6148, 0.1703], ["O", "1a", 0.4129, 0.9235, 0.7152], ["O", "1a", 0.4386, 0.1289, 0.1409], ["O", "1a", 0.4678, 0.6851, 0.5188], ["O", "1a", 0.4802, 0.517, 0.9758], ["O", "1a", 0.5356, 0.2335, 0.8456], ["O", "1a", 0.5531, 0.0472, 0.3267], ["O", "1a", 0.5668, 0.6134, 0.7157], ["O", "1a", 0.599, 0.7968, 0.1401], ["O", "1a", 0.6126, 0.1229, 0.6583], ["O", "1a", 0.6369, 0.8237, 0.5185], ["O", "1a", 0.6751, 0.3395, 0.4583], ["O", "1a", 0.692, 0.7367, 0.3265], ["O", "1a", 0.693, 0.8927, 0.8452], ["O", "1a", 0.746, 0.4012, 0.2162], ["O", "1a", 0.7647, 0.2716, 0.6588], ["O", "1a", 0.7716, 0.9567, 0.1401], ["O", "1a", 0.8356, 0.031, 0.4593], ["O", "1a", 0.8374, 0.3139, 0.0156], ["O", "1a", 0.8766, 0.05, 0.8451], ["O", "1a", 0.8836, 0.5407, 0.8181], ["O", "1a", 0.9134, 0.9705, 0.6588], ["O", "1a", 0.9397, 0.1061, 0.2193], ["O", "1a", 0.9577, 0.4969, 0.0157], ["O", "1a", 0.9758, 0.4449, 0.6148], ["O", "1a", 0.9852, 0.1902, 0.4615]], "relaxed_in": "r²SCAN+U (U = 2.4 eV on Ni)", "before_relaxation": {"source": "a calculated one from the Materials Project", "space_group": "R3", "cell": {"a": 9.477, "c": 36.174}, "sites": [["Sr", "9b", 0.0004, 0.3587, 0], ["Sr", "9b", 0.0007, 0.3291, 0.1134], ["Sr", "9b", 0.0016, 0.6741, 0.2784], ["Sr", "9b", 0.0034, 0.6452, 0.7235], ["Sr", "9b", 0.005, 0.3502, 0.223], ["Sr", "9b", 0.0311, 0.6851, 0.8354], ["Ni", "3a", 0, 0, 0.0048], ["Ni", "3a", 0, 0, 0.0774], ["Ni", "3a", 0, 0, 0.1465], ["Ni", "3a", 0, 0, 0.2944], ["Ni", "3a", 0, 0, 0.3632], ["Ni", "3a", 0, 0, 0.4315], ["Ni", "3a", 0, 0, 0.5045], ["Ni", "3a", 0, 0, 0.5779], ["Ni", "3a", 0, 0, 0.6472], ["Ni", "3a", 0, 0, 0.7205], ["Ni", "3a", 0, 0, 0.7938], ["Ni", "3a", 0, 0, 0.8625], ["Ni", "3a", 0, 0, 0.9312], ["O", "9b", 0.0004, 0.8473, 0.4625], ["O", "9b", 0.0001, 0.8482, 0.1112], ["O", "9b", 0.0008, 0.1506, 0.6124], ["O", "9b", 0.0017, 0.8487, 0.7625], ["O", "9b", 0.0034, 0.1666, 0.2687], ["O", "9b", 0.0085, 0.847, 0.6784], ["O", "9b", 0.008, 0.8507, 0.8955], ["O", "9b", 0.0086, 0.1575, 0.3959], ["O", "9b", 0.0087, 0.1764, 0.1724], ["O", "9b", 0.1514, 0.0006, 0.9626], ["O", "9b", 0.1562, 0.0093, 0.8297], ["O", "9b", 0.1599, 0.1499, 0.3312], ["O", "9b", 0.1622, 0.0085, 0.0462], ["O", "9b", 0.1619, 0.1543, 0.5469]]}}, "values": {"formation_energy_eV_per_atom": -2.049, "energy_above_hull_meV_per_atom": 22, "band_gap_eV": 1.05, "gap_is_direct": true, "least_direct_gap_eV": 1.05, "density_g_per_cm3": 5.4, "volume_Å3_per_atom": 12.69, "magnetic_order": "ferrimagnetic", "kind_of_order_is_decided_in_this_method": false, "net_moment_μB_per_formula_unit": 4.0, "dimensions_of_bonding": 3, "is_polar": true, "nearest_neighbours_Å": {"Ni–O": 1.81, "Sr–O": 2.39}, "neighbours": {"Sr1, Sr7 and Sr13": "8 O at 2.39 to 2.84 Å [1 more O at 3.10 to 3.16 Å]", "Sr2 and Sr8": "9 O (8 at 2.41 to 2.77 and 1 at 3.11 to 3.15 Å) and 1 Ni at 3.06 to 3.07 Å", "Sr3, Sr6, Sr9, Sr12 and Sr15": "10 O at 2.50 to 3.12 Å", "Sr4, Sr5, Sr10, Sr11, Sr16 and Sr17": "9 O at 2.40 to 3.01 Å", "Sr14": "8 O at 2.41 to 2.77 Å [1 more O at 3.15 Å]", "Sr18": "10 O at 2.52 to 3.14 Å and 1 Ni at 3.13 Å", "Ni1, Ni2, Ni4, Ni5, Ni7, Ni8, Ni11 and Ni13": "6 O at 1.82 to 1.93 Å [NiO₆ octahedron, angles 80 to 99°]", "Ni3 and Ni12": "6 O at 1.99 to 2.09 Å [NiO₆ trigonal prism]", "Ni6": "6 O at 2.08 to 2.26 Å [NiO₆ trigonal prism]", "Ni9 and Ni10": "6 O at 1.81 to 1.98 Å [NiO₆ octahedron, angles 80 to 98°]", "O1, O3, O5, O6, O8, O9, O10, O13, O15, O17, O20, O27, O28, O34, O35, O37, O40 and O42": "2 Ni at 1.86 to 2.09 Å (80 to 84° apart) and 4 Sr at 2.47 to 3.07 Å", "O2, O4 and O12": "2 Ni at 1.83 to 2.03 Å (85° apart) and 4 Sr (2 at 2.41 to 2.69 and 2 at 3.07 to 3.15 Å)", "O7, O14 and O21": "2 Ni (1 at 1.87 and 1 at 2.22 to 2.26 Å) (82 to 83° apart) and 4 Sr at 2.52 to 2.77 Å", "O11, O18 and O24": "2 Ni (1 at 1.82 to 1.83 and 1 at 2.08 Å) (82° apart) and 4 Sr (1 at 2.41 and 3 at 2.73 to 3.01 Å)", "O16, O23, O26, O29, O32 and O38": "2 Ni at 1.85 to 1.98 Å (79 to 83° apart) and 4 Sr at 2.48 to 2.70 Å", "O19, O22, O25, O30, O33 and O36": "1 Ni at 1.81 to 1.87 Å and 4 Sr at 2.39 to 2.74 Å", "O31, O39 and O41": "2 Ni (1 at 1.82 and 1 at 2.05 to 2.07 Å) (84° apart) and 4 Sr (2 at 2.40 to 2.69 and 2 at 3.08 to 3.16 Å)"}, "shortest_distances_of_other_pairs_Å": {"Ni–Ni": 2.43, "Sr–Sr": 3.44}, "lowest_mixture_of_other_formulas": [{"formula": "Sr4Ni3O9", "space_group": "P321", "share_of_atoms": 0.767, "formation_energy_eV_per_atom": -2.105, "structure_is_from": "the Materials Project"}, {"formula": "SrNiO3", "space_group": "Pnma", "share_of_atoms": 0.171, "formation_energy_eV_per_atom": -1.87, "structure_is_from": "our own calculations"}, {"formula": "SrO2", "space_group": "C2/c", "share_of_atoms": 0.062, "formation_energy_eV_per_atom": -2.196, "structure_is_from": "OQMD"}], "energy_above_that_mixture_meV_per_atom": 22, "lower_form_from_a_second_start": {"space_group": "R3", "cell": {"a": 9.49, "c": 35.795}, "sites": [["Sr", "9b", 0.0019, 0.3411, 0], ["Sr", "9b", 0.0075, 0.6563, 0.0576], ["Sr", "9b", 0.0091, 0.6415, 0.2816], ["Sr", "9b", 0.0182, 0.3427, 0.8934], ["Sr", "9b", 0.0199, 0.3375, 0.1173], ["Sr", "9b", 0.029, 0.6906, 0.1728], ["Ni", "3a", 0, 0, 0.0596], ["Ni", "3a", 0, 0, 0.1339], ["Ni", "3a", 0, 0, 0.2039], ["Ni", "3a", 0, 0, 0.2781], ["Ni", "3a", 0, 0, 0.3504], ["Ni", "3a", 0, 0, 0.4182], ["Ni", "3a", 0, 0, 0.4863], ["Ni", "3a", 0, 0, 0.6369], ["Ni", "3a", 0, 0, 0.7062], ["Ni", "3a", 0, 0, 0.7755], ["Ni", "3a", 0, 0, 0.8455], ["Ni", "3a", 0, 0, 0.9154], ["Ni", "3a", 0, 0, 0.9852], ["O", "9b", 0.0053, 0.8496, 0.45], ["O", "9b", 0.0064, 0.172, 0.5117], ["O", "9b", 0.0081, 0.8545, 0.673], ["O", "9b", 0.0144, 0.8469, 0.2346], ["O", "9b", 0.014, 0.8516, 0.103], ["O", "9b", 0.0277, 0.1642, 0.9486], ["O", "9b", 0.0726, 0.905, 0.8105], ["O", "9b", 0.1558, 0.0036, 0.3856], ["O", "9b", 0.1568, 0.0134, 0.1697], ["O", "9b", 0.1594, 0.0211, 0.7401], ["O", "9b", 0.1605, 0.1497, 0.3202], ["O", "9b", 0.1657, 0.1289, 0.8819], ["O", "9b", 0.1695, 0.131, 0.0157], ["O", "9b", 0.1701, 0.4911, 0.2772]]}}, "notes_on_the_results": {"notes": ["The lowest orders that were compared lie within 1 meV per magnetic atom of each other, so in this method the crystal would order only below about 10 K, if at all, unless other pairs of spins couple more strongly.", "The crystal's relaxation began in space group R3 with 73 atoms in the primitive cell, and didn't keep that symmetry.", "Through its 8 to 10 O, each Sr shares faces with 4 to 6 Sr and 2 to 4 Ni, edges with 2 to 4 Sr and 1 to 2 Ni, and corners with 4 to 6 Sr and 3 to 5 Ni. Through its 6 O, each Ni shares faces with 0 to 6 Sr and 1 to 2 Ni, edges with 0 to 9 Sr, and corners with 3 to 6 Sr.", "Started from a learned potential's guess instead, DFT relaxes the crystal into another form, with space group R3 and 12.75 Å³ per atom, which is 3 meV per atom lower. That form is ferrimagnetic, with moments of up to 1.68 μB within atomic spheres.", "Neighbours in that form: Sr1 has 10 O (8 at 2.50 to 2.81 and 2 at 3.15 to 3.16 Å). Sr2 has 9 O (7 at 2.43 to 2.65 and 2 at 2.98 to 3.03 Å). Sr3, Sr5 and Sr6 have 9 O at 2.42 to 2.97 Å. Sr4 has 8 O at 2.42 to 3.01 Å. Ni1 and Ni4 have 6 O at 2.11 to 2.18 Å [distorted NiO₆ trigonal prism]. Ni2, Ni3, Ni5, Ni6, Ni9 and Ni12 have 6 O at 1.83 to 1.93 Å [NiO₆ octahedron, angles 80 to 99°]. Ni7, Ni8, Ni10, Ni11 and Ni13 have 6 O at 1.82 to 1.95 Å. O1, O3, O6, O8 and O9 have 2 Ni at 1.85 to 1.95 Å (79 to 82° apart) and 4 Sr at 2.50 to 2.82 Å. O2 and O14 have 1 Ni at 1.84 to 1.87 Å and 4 Sr at 2.42 to 2.67 Å. O4 and O11 have 2 Ni (1 at 1.83 to 1.88 and 1 at 2.11 to 2.18 Å) (81 to 82° apart) and 4 Sr at 2.42 to 2.98 Å. O5 and O13 have 2 Ni (1 at 1.82 to 1.85 and 1 at 2.15 Å) (83 to 84° apart) and 4 Sr (2 at 2.43 to 2.56 and 2 at 2.93 to 3.16 Å). O7 has 2 Ni at 1.87 Å (84° apart) and 2 Sr at 2.49 and 2.52 Å. O10 and O12 have 2 Ni at 1.87 to 1.93 Å (82° apart) and 4 Sr (2 at 2.48 to 2.56 and 2 at 2.91 to 3.15 Å). The shortest Ni–Ni distance is 2.43 Å, Sr–Ni 3.07 Å and Sr–Sr 3.39 Å.", "The other values and the later notes are of the crystal, and not of that form.", "The SrO₂ in the mixture lies 9 meV per atom below a measured form, which is in space group I4/mmm (COD 1010114).", "No other structure of this formula was found to lie lower.", "The magnetic order is undecided, since the lowest states are too close to rank with confidence.", "Occupations of the d shells' natural orbitals, out of 1 for each spin, with U = 2.4 eV on Ni: Ni12, majority 1.00 × 5 and minority 1.00, 0.99, 0.43, 0.38, 0.27; Ni11, majority 1.00, 0.99 × 2, 0.55 × 2 and minority 1.00 × 3, 0.53, 0.52; Ni10, 1.00, 0.99 × 2, 0.54 × 2 in both spins; Ni9, 1.00, 0.99 × 2, 0.54 × 2 in both spins. Other sites are left out.", "The electrons with a U may settle in several states, and this is the lowest that a search found in this cell. The orbitals with a U have less symmetry than the starting structure, and the atoms were free to follow.", "The band gap is direct, at Γ. Both edges of the gap belong to the minority spin. The conduction bands are as low at the zone-boundary point k = (0.5, 0.5, 0), to within 0.01 eV. Here k is in the reciprocal axes of the conventional cell."]}, "run_times": {"relaxation_and_ground_state": ["The learned potential PET-OMat, first guess at the structure, which DFT may not use (73 atoms): 12 s on 4 vCPUs (Intel Xeon).", "r²SCAN+U single point, 14 runs (spin-polarised): from 5 s (73 atoms, 16 k-points) to 10 s (146 atoms, 25 k-points) on one H100 GPU, summing to 1.9 min.", "r²SCAN+U single point, 14 runs (73 atoms, spin-polarised): from 49 s (2×2×2 k-mesh, light settings) to 9.2 min (12 k-points, light settings) on 4 vCPUs, summing to 73 min.", "r²SCAN+U single point, 41 runs: from 21 s (73 atoms, 2×2×2 k-mesh, spin-polarised, light settings) to 9.1 min (146 atoms, 6 k-points, spin-polarised, light settings) on 16 vCPUs, summing to 2.0 h.", "r²SCAN+U search for the lowest filling of the orbitals, 6 runs (73 atoms, 4 k-points, spin-polarised, light settings): 38 s to 22 min each on 16 vCPUs, summing to 60 min.", "r²SCAN+U search for the lowest filling of the orbitals (73 atoms, 4 k-points, spin-polarised, light settings): 6.9 min on 4 vCPUs (Intel Xeon 6975P-C).", "r²SCAN+U relaxation, 7 runs (73 atoms, spin-polarised): from 64 s (12 k-points, 2 steps) to 16 min (50 k-points, 14 steps) on 16 vCPUs, summing to 58 min.", "r²SCAN+U relaxation (146 atoms, 30 k-points, spin-polarised, 2 steps): 9.4 min on 32 vCPUs (AMD EPYC).", "r²SCAN+U single point (73 atoms, 16 k-points, spin-polarised): 16 s on one H100 GPU.", "r²SCAN+U single point (73 atoms, 16 k-points, light settings): 3.5 min on 4 vCPUs (AMD EPYC 9R14).", "r²SCAN+U single point with band energies, 2 runs (73 atoms, 60 k-points, spin-polarised): 5.8 min (bands at 22 k-points) and 9.1 min (bands at 70 k-points) on 16 vCPUs (AMD EPYC).", "Together these used 78 vCPU-hours and 2.1 min of an H100."]}}